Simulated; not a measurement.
{"film": "amorphous Al₂SiO₅", "guest": "Y", "charge": "+3", "method": "Plane-wave PAW DFT in our DFT code, at Γ, in fixed periodic cells with one added atom of the guest. Many starts were proposed by a learned potential, and r²SCAN found every structure here, with a cutoff of 330 eV, coarse grids and a held total spin. Energies are single points at those structures, with a free spin and the program's search for lower electronic states, in r²SCAN, r²SCAN+rVV10 and PBEsol at 570 eV, and in HSE06 and DD-PBE0 at 510 eV. (The cutoffs are smooth, and the program's warnings quote their upper ends, 10% higher.) Another method may prefer another site, spin or path than r²SCAN's. DD-PBE0 is PBE0 with 1/ε∞ of exact exchange, here 0.39. A full shell with a wide gap was tested for a magnetic state only in r²SCAN. There is no spin–orbit coupling, and no thermal or zero-point term. A cell's highest filled and lowest empty Kohn–Sham levels are given where they lie at the guest, shifted for its images, which can put them outside the gap.", "cells": "The film is modelled by 6 periodic cells, with no surface, which were chosen from 8 for a low energy, a wide gap and few dangling bonds. First the learned potential PET-MAD-S 1.6 quenched them from the melt at a median rate of about 70 K/ps, with springs to keep hot anions from pairing. r²SCAN, in an earlier build of our DFT code, then aged each by keeping whichever of over 100 local disturbances lowered it, and r²SCAN+rVV10 relaxed it to zero stress. This record uses 2 of them.", "check_against_measurements": "This film and charge haven't been checked. In the method's main check, which it missed, singly charged ions' barriers in SiO₂ and As₂Se₃ were about a quarter too low. Six looser comparisons were from 56% too low to 31% too high, and four disputed or doubtful measurements were missed by factors of 2 to 9.", "known_errors": "Cells' barriers scatter by a median 21% of their mean. A missed chain leaves a barrier too high, and a missed site too low. Searched twice as hard from another seed, 11 barriers under 2.8 eV moved by a mean of 7% (37% at worst). Higher ones are usually too high: 11 moved by a mean of 12% (39% at worst), mostly downwards. The RPA, at r²SCAN's structures, differed from 113 full shells' barriers by a mean of 4%, and VASP's r²SCAN from 14 barriers by 1%. In cells four times as large, 9 barriers at charge +1 moved by a mean of 1.4%, and 3 other saddles weren't found again. Real films have rarer and deeper traps, and other defects, than a few small cells do.", "film_alone": {"atoms_in_a_cell": {"Al": 28, "O": 70, "Si": 14}, "density_g_per_cm3": 2.85, "r²SCAN_permittivity_at_Γ_as_a_median_of_three_cells": {"static": 6.53, "optical": 2.55}, "gap_at_Γ_eV": {"r²SCAN": 4.64, "r²SCAN+rVV10": 4.55, "PBEsol": 3.92, "HSE06": 5.75, "DD-PBE0": 7.94}}, "definitions": "A cell's barrier is the highest top on the lowest chain of hops found that takes the guest from its lowest site to a site at least 10 Å away, and counts from the lowest site. The search, in r²SCAN, pulled the guest from the low sites in many directions, ran elastic bands between some of them, converged the saddles that mattered, and relaxed to both sides of each. The other methods were run only at the first site and r²SCAN's one or two highest tops, so they can miss their own highest. It's that atom's own barrier, with no field and no other defect. The charge is the whole cell's, and the barrier has no correction for its images. The film's strain energy is that of its atoms as they stand, with the guest taken away, over the untouched film. Its lasting change compares the last site with the first, each emptied and relaxed. Two of the film's atoms count as bonded up to 0.33 Å over their covalent radii's sum, unless both are Si, Ge, B or P and they share two or more N, O or C neighbours. A bond is listed as broken or made only if their distance also changes by over 0.5 Å, and a metal's contacts with metals, Si or Ge aren't listed.", "this_charge's_mean_energy_over_the_stablest_at_mid-gap_eV": {"r²SCAN": 0.0, "HSE06": 0.0}, "mean_barrier_eV": {"r²SCAN": 3.29, "r²SCAN+rVV10": 3.29, "PBEsol": 3.05, "HSE06": 3.24, "DD-PBE0": 3.31}, "methods_spread_percent_of_r²SCAN's": 8, "methods_agree_on_the_cells'_order": true, "rates": {"about": "log₁₀ of the rate a second of such a move, from each method's mean barrier, with an assumed prefactor of 10¹³ a second, no field, and the film and the charge unchanged. An error of 0.2 eV is 1.5 powers of ten at 400 °C.", "100 °C": {"r²SCAN": -31.4, "r²SCAN+rVV10": -31.4, "PBEsol": -28.2, "HSE06": -30.8, "DD-PBE0": -31.7, "r²SCAN's_slowest_and_fastest_cells": [-36.1, -26.8]}, "400 °C": {"r²SCAN": -11.6, "r²SCAN+rVV10": -11.6, "PBEsol": -9.8, "HSE06": -11.3, "DD-PBE0": -11.8, "r²SCAN's_slowest_and_fastest_cells": [-14.2, -9.0]}}, "by_cell": {"cell 1": {"search": "14 paths that a learned potential proposed, 990 pulls (46 of them drawing together atoms of the film that had lost a bond) and 22 bands met 290 sites and 86 converged saddles, in 37,104 force calls, of which the last 7,344 gained little or nothing. It had gone on from a lower site that was found after it first ended.", "barrier_eV": {"r²SCAN": 3.63, "r²SCAN+rVV10": 3.63, "PBEsol": 3.28, "HSE06": 3.57, "DD-PBE0": 3.64}, "r²SCAN": {"lowest_site": {"film's_bonds_changed": {"broken": {"Al–O": 8}, "made": {"Al–O": 4, "Si–O": 1}}, "neighbours_Å": "O 2.21, O 2.33, O 2.33, O 2.34, O 2.50, O 2.72, O 2.73, O 2.98", "guest's_Bader_charge_e": 2.33, "cell's_moment_μB": 0, "film's_strain_energy_eV": 5.43, "atoms_within_3.6_Å_of_the_guest_xyz": "O 1.10 -1.83 -0.55; O -0.20 1.89 1.34; O 0.50 2.01 -1.08; O 1.97 -0.05 1.27; O -0.37 0.17 -2.47; O -2.71 0.06 -0.21; O 0.33 -1.97 1.86; O -1.97 -0.82 2.07; Al 2.03 -2.09 1.01; Si 0.34 1.65 -2.67; Al 0.69 3.13 0.30; Si -1.23 -2.32 1.88; O -1.80 -2.90 0.49; Si -3.25 -0.24 1.32; O -2.12 -1.93 -2.07; Si -0.18 1.92 3.02"}, "highest_top": {"distance_from_the_lowest_site_Å": 7.4, "film's_bonds_changed_since_then": {"broken": {"Al–O": 5, "Si–O": 2}, "made": {"Al–O": 9, "Si–O": 1}}, "neighbours_Å": "O 2.03, O 2.23, O 2.27, O 2.42, O 2.62, O 2.80", "guest's_Bader_charge_e": 2.28, "cell's_moment_μB": 0, "film's_strain_energy_eV": 6.99, "atoms_within_3.6_Å_of_the_guest_xyz": "O 1.74 0.88 0.57; O -0.46 -1.85 -1.17; O -2.18 0.06 -0.63; O -1.54 -1.10 1.50; O -0.27 2.61 -0.01; O 2.01 -1.87 -0.58; Al 0.98 2.33 1.33; Al -1.89 -1.12 -1.95; Si 0.72 -2.80 -0.58; Si -2.88 -0.82 0.57; O -0.73 -0.05 -3.06; O 0.11 1.79 2.70; O 0.24 -3.24 0.86; Al -0.91 -2.67 1.98"}, "hops": [{"top_eV": 3.03, "neighbours_at_the_top_Å": "O 2.14, O 2.29, O 2.31, O 2.33, O 2.33, O 2.33", "next_site_eV": 1.8, "neighbours_there_Å": "O 2.14, O 2.27, O 2.28, O 2.35, O 2.36, O 2.38", "guest_moves_Å": 2.7, "film's_largest_move_Å": 1.8, "lesser_sites_passed": 4}, {"top_eV": 2.97, "neighbours_at_the_top_Å": "O 2.18, O 2.24, O 2.26, O 2.31, O 2.69, O 2.83, O 3.00, O 3.09", "next_site_eV": 1.24, "neighbours_there_Å": "O 2.13, O 2.22, O 2.26, O 2.29, O 2.42, O 2.50, O 2.69", "guest_moves_Å": 3.2, "film's_largest_move_Å": 1.1, "lesser_sites_passed": 3}, {"top_eV": 3.43, "neighbours_at_the_top_Å": "O 2.10, O 2.19, O 2.25, O 2.36, O 2.45, O 2.54, O 2.70", "next_site_eV": 2.22, "neighbours_there_Å": "O 2.13, O 2.16, O 2.23, O 2.33, O 2.43, O 2.44", "guest_moves_Å": 1.8, "film's_largest_move_Å": 1.5, "lesser_sites_passed": 1}, {"top_eV": 3.63, "neighbours_at_the_top_Å": "O 2.03, O 2.23, O 2.27, O 2.42, O 2.62, O 2.80", "next_site_eV": 2.42, "neighbours_there_Å": "O 2.10, O 2.30, O 2.33, O 2.34, O 2.43, O 2.45, O 2.83, O 3.04", "guest_moves_Å": 3.5, "film's_largest_move_Å": 1.2, "lesser_sites_passed": 2}, {"top_eV": 3.26, "neighbours_at_the_top_Å": "O 2.10, O 2.22, O 2.25, O 2.27, O 2.39, O 2.54, O 2.56", "next_site_eV": 2.03, "neighbours_there_Å": "O 2.16, O 2.22, O 2.24, O 2.29, O 2.37, O 2.41, O 2.64, O 2.96", "guest_moves_Å": 0.8, "film's_largest_move_Å": 1.3, "lesser_sites_passed": 1}, {"top_eV": 3.05, "neighbours_at_the_top_Å": "O 2.11, O 2.29, O 2.39, O 2.44, O 2.49, O 2.55, O 2.82, O 2.84", "next_site_eV": 2.56, "neighbours_there_Å": "O 2.15, O 2.31, O 2.34, O 2.41, O 2.43, O 2.52, O 3.00, O 3.08", "guest_moves_Å": 2.2, "film's_largest_move_Å": 1.5, "lesser_sites_passed": 1}], "film's_bonds_changed_at_the_end": {"broken": {"Al–O": 6, "Si–O": 1}, "made": {"Al–O": 7}}, "lasting_change_in_the_film_eV": 0.46}}, "cell 2": {"search": "5 paths that a learned potential proposed, 398 pulls (9 of them drawing together atoms of the film that had lost a bond) and 15 bands met 136 sites and 29 converged saddles, in 14,637 force calls, of which the last 7,331 gained little or nothing.", "barrier_eV": {"r²SCAN": 2.94, "r²SCAN+rVV10": 2.94, "PBEsol": 2.81, "HSE06": 2.9, "DD-PBE0": 2.97}, "r²SCAN": {"lowest_site": {"film's_bonds_changed": {"broken": {"Al–O": 4, "Si–O": 1}, "made": {"Al–O": 2, "Si–O": 1}}, "neighbours_Å": "O 2.26, O 2.28, O 2.31, O 2.38, O 2.39, O 2.49, O 2.55", "guest's_Bader_charge_e": 2.33, "cell's_moment_μB": 0, "film's_strain_energy_eV": 3.53, "atoms_within_3.6_Å_of_the_guest_xyz": "O 1.32 -1.83 -0.08; O -0.44 2.19 -0.43; O -0.65 -1.05 -1.96; O -1.84 -1.51 0.23; O -1.15 1.24 1.69; O 1.43 0.26 -2.02; O -0.13 -0.91 2.38; Si -2.15 -1.55 -1.40; Si -0.74 2.71 1.12; Al 2.86 -1.16 0.48; Si 0.65 -0.82 -2.95; Si -1.26 0.14 2.88; O 3.20 0.45 -0.11; Si 0.76 -3.36 -0.25; O 2.58 -0.77 2.17"}, "highest_top": {"distance_from_the_lowest_site_Å": 7.3, "film's_bonds_changed_since_then": {"broken": {"Al–O": 4, "Si–O": 2}, "made": {"Al–O": 5, "Si–O": 1}}, "neighbours_Å": "O 2.08, O 2.21, O 2.23, O 2.42, O 2.43", "guest's_Bader_charge_e": 2.28, "cell's_moment_μB": 0, "film's_strain_energy_eV": 6.06, "atoms_within_3.6_Å_of_the_guest_xyz": "O -0.93 0.69 -1.72; O -0.66 -1.09 1.80; O -2.22 -0.07 0.15; O 1.78 -1.12 1.20; O 1.60 1.47 1.10; Si 0.57 -2.16 1.83; Si 0.23 1.41 -2.57; O 1.43 0.26 -2.69; Al -2.41 -0.66 1.77; Si 2.44 0.27 1.84; Al -2.70 0.74 -1.37; O 0.98 2.50 -1.69; O 0.22 -3.16 0.55; O 0.27 -2.06 -2.69"}, "hops": [{"top_eV": 1.21, "neighbours_at_the_top_Å": "O 2.18, O 2.28, O 2.29, O 2.43, O 2.50, O 2.53, O 2.73, O 2.91", "next_site_eV": 0.3, "neighbours_there_Å": "O 2.24, O 2.36, O 2.49, O 2.50, O 2.56, O 2.59, O 2.71, O 2.81", "guest_moves_Å": 3.0, "film's_largest_move_Å": 0.9, "lesser_sites_passed": 1}, {"top_eV": 2.76, "neighbours_at_the_top_Å": "O 2.08, O 2.31, O 2.31, O 2.32, O 2.53, O 2.60, O 3.08", "next_site_eV": 0.71, "neighbours_there_Å": "O 2.32, O 2.37, O 2.38, O 2.44, O 2.51, O 2.53, O 2.57, O 2.67", "guest_moves_Å": 4.6, "film's_largest_move_Å": 1.1, "lesser_sites_passed": 5}, {"top_eV": 2.2, "top_is": "a site with next to no barrier beside it", "neighbours_at_the_top_Å": "O 2.16, O 2.19, O 2.32, O 2.36, O 2.45, O 2.49", "next_site_eV": 0.4, "neighbours_there_Å": "O 2.23, O 2.35, O 2.37, O 2.39, O 2.51, O 2.52, O 2.56, O 2.71", "guest_moves_Å": 0.4, "film's_largest_move_Å": 1.7, "lesser_sites_passed": 2}, {"top_eV": 2.94, "neighbours_at_the_top_Å": "O 2.08, O 2.21, O 2.23, O 2.42, O 2.43", "next_site_eV": 0.65, "neighbours_there_Å": "O 2.21, O 2.21, O 2.23, O 2.29, O 2.69, O 2.78, O 2.87", "guest_moves_Å": 3.7, "film's_largest_move_Å": 1.4}, {"top_eV": 2.48, "top_is": "a site with next to no barrier beside it", "neighbours_at_the_top_Å": "O 2.19, O 2.24, O 2.28, O 2.34, O 2.40", "next_site_eV": 0.88, "neighbours_there_Å": "O 2.20, O 2.25, O 2.31, O 2.36, O 2.61, O 2.67, O 2.81", "guest_moves_Å": 0.3, "film's_largest_move_Å": 1.3, "lesser_sites_passed": 1}, {"top_eV": 2.58, "neighbours_at_the_top_Å": "O 2.30, O 2.31, O 2.44, O 2.45, O 2.47, O 2.80, O 2.84, O 3.01", "next_site_eV": 2.28, "neighbours_there_Å": "O 2.24, O 2.30, O 2.31, O 2.35, O 2.42, O 2.62", "guest_moves_Å": 1.6, "film's_largest_move_Å": 1.7}], "film's_bonds_changed_at_the_end": {"broken": {"Al–O": 3, "Si–O": 1}, "made": {"Al–O": 5, "Si–O": 1}}, "lasting_change_in_the_film_eV": 0.0}}}, "doubts": ["Some of these results are doubtful; see the notes after them."], "notes_on_the_results": {"doubts": ["In cell 1 the guest leaves the film damaged, so a lower way probably exists, which may be a collective one.", "In cell 2 the guest leaves the film damaged, so a lower way probably exists, which may be a collective one."]}, "run_times": ["further relaxations at one charge, in r²SCAN at the searches' cutoff, in our DFT code, 2 runs (113 atoms): 60 to 65 s each on one H100.", "a stretch of the search for hops, in r²SCAN at the searches' cutoff, in our DFT code, 8 runs (113 atoms): 284 to 1,021 s each on one H100.", "searches for saddles and their ends with a learned potential, and not DFT, 6 runs (113 atoms): 323 to 486 s each on one shared H100.", "saddles from proposed paths, in r²SCAN at the searches' cutoff, in our DFT code, 3 runs (113 atoms): 73 to 120 s each on one H100.", "bands that could complete a lower chain, in r²SCAN at the searches' cutoff, in our DFT code, 4 runs (113 atoms): 25 to 62 s each on one H100.", "relaxations of the film with the guest taken out, in r²SCAN at the searches' cutoff, in our DFT code, 3 runs (112 atoms): 132 to 333 s each on 4 vCPUs (AMD EPYC 9755).", "single points in r²SCAN, with the search for lower states, in our DFT code, 9 runs (112 to 113 atoms): 51 to 408 s each on 8 vCPUs (AMD EPYC 9755).", "single points in r²SCAN, then r²SCAN+rVV10, then PBEsol, with the search for lower states, in our DFT code, 5 runs (113 atoms): 101 to 130 s each on 8 vCPUs (AMD EPYC 9755).", "single points in HSE06, then DD-PBE0, with the search for lower states, in our DFT code, 5 runs (113 atoms): 16 to 22 s each on one H100."]}